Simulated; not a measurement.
{"formula": "Nd3Sb5O12", "space_group": "I-43m", "property": "lattice thermal conductivity", "of": {"temperature_K": 300}, "method": {"name": "the phonons' Boltzmann equation with three-phonon, four-phonon and isotope scattering, and wave-like tunnelling between branches, on forces from r²SCAN", "program": "Our DFT code, phono3py 4.13 and FourPhonon 1.3, with our own scripts for the force constants", "known_error": "Our test against measurement left out runs that failed such a check."}, "notes": ["The crystal is taken as perfectly ordered, and any mixing of its elements on one kind of site, as in a solid solution, would usually lower the conductivity, and greatly if their masses differ widely.", "An element's sites are numbered in the order in which the structure lists them.", "Wavevectors q are in the reciprocal axes of the conventional cell.", "Our tests of these vibrations against measurement had no crystal with a partly filled 4f shell in the core.", "The values leave out spin–orbit coupling.", "The remaining notes are on the crystal's structure and ground state.", "Nd is calculated as trivalent, with its 4f electrons held in the core, so their moment and levels are left out. Its PAW file is pslibrary's, regenerated with an added f projector that was set by agreement with VASP.", "The gap in r²SCAN is usually too narrow, but the 4f levels that are left out, above all Pr's and Tb's, can really lie inside a wide gap, and make the real one narrower still.", "The ground state's values with spin–orbit coupling are our DFT code's without it, plus the changes that VASP finds in r²SCAN, since our DFT code can't add it with our PAW files that hold 4f electrons in the core."], "caution": "Some of these results are doubtful; see the notes after them.", "values": {"conductivity_W_per_m_K": null}, "structure": {"cell": {"a": 11.048}, "sites": [["Nd", "12d", 0.25, 0.5, 0], ["Sb", "8c", 0.2465, 0.2465, 0.2465], ["Sb", "12e", 0.2803, 0, 0], ["O", "24g", 0.0977, 0.0977, 0.391], ["O", "24g", 0.1383, 0.1383, 0.6658]], "relaxed_in": "r²SCAN", "starting_structure": "a calculated one from the Materials Project"}, "ground_state": {"method": "r²SCAN", "program": "our DFT code", "energy_above_hull_meV_per_atom": 0, "magnetic_order_without_4f_moments": "none"}, "notes_on_the_results": {"notes": ["The conductivity isn't settled, since the mesh of phonons is too coarse for it.", "The solution itself came to 1.88 W/(m K), as a mean over directions. That and the figures below may be far off, and count as no values. The force constants were fitted to the forces in 36 randomly displaced supercells, with Born charges found by perturbation theory in our DFT code with r²SCAN.", "The heat capacity is 2.01 MJ/(m³ K). In displacements as large as classical thermal motion's, the cubic forces are 16% of the harmonic ones. The strongest bonds set that figure, which says little of a loosely held atom. Over all the modes, most of which carry little heat, the phonons' widths are on average 4.7% of their frequencies. Four-phonon collisions make 7% of the scattering of those that carry the heat.", "Half of the heat is carried by phonons below 32 cm⁻¹, and nine tenths below 93, in a spectrum that reaches 704. Half is carried by free paths of over 65 nm, in modes that hold 0.20% of the heat capacity. Half is carried by phonons that are faster than 2.4 km/s, and half by those that live longer than 16 ps. These medians follow whichever modes still carry the heat, so more scattering can raise them.", "By frequency, in steps of 25 cm⁻¹ from zero, the shares of the heat are 45, 38, 6, 2, 1, 1, 1, 1 and 1%, with 4% above 225. By branch, counted from the lowest at each wavevector, the first 6 carry 19, 44, 24, 0, 0 and 0%, and the other 114 together 12%.", "These are the 8 modes with the largest shares of the heat on this mesh of 125 wavevectors, each with its number of equivalent wavevectors, its frequency, speed and lifetime, and their joint share: branch 2 at q = (1/5, 1/5, 0), ×12, 23 cm⁻¹, 2.6 km/s, 65 ps, 32.9%; branch 3 at q = (1/5, 1/5, 0), ×12, 36 cm⁻¹, 4.0 km/s, 17 ps, 20.1%; branch 1 at q = (1/5, 1/5, 0), ×12, 21 cm⁻¹, 2.4 km/s, 27 ps, 11.9%; branch 2 at q = (2/5, 1/5, 1/5), ×24, 37 cm⁻¹, 2.0 km/s, 13 ps, 6.4%; branch 1 at q = (2/5, 1/5, 1/5), ×24, 36 cm⁻¹, 2.0 km/s, 7.8 ps, 3.6%; branch 3 at q = (2/5, 0, 0), ×6, 51 cm⁻¹, 3.5 km/s, 9.1 ps, 3.5%; branch 1 at q = (2/5, 0, 0), ×6, 29 cm⁻¹, 2.2 km/s, 11 ps, 1.8%; branch 2 at q = (2/5, 0, 0), ×6, 29 cm⁻¹, 2.2 km/s, 11 ps, 1.8%. The modes nearest Γ also stand for the longer waves that the mesh misses, so their shares, and those of the lowest frequencies, depend on the mesh.", "It would be 6% higher without four-phonon scattering, the same with one isotope of each element, and the same by relaxation times. Tunnelling between modes gives 27% of it, or 0.50 W/(m K), which is left out of the shares of the heat above. Our own correction for the longest sound waves, which phono3py's mesh samples poorly, gives 21% of the conductivity. In grains of 100 nm, whose walls scatter every phonon, it is 1.28 W/(m K), or 68% as much. That includes 0.50 W/(m K) of tunnelling, which was calculated again with the walls' scattering added to the modes' widths. Of the heat in those grains, tunnelling aside, half is carried below 36 cm⁻¹ and nine tenths below 183, and the lowest three branches carry 77%. Tunnelling isn't calculated again for the mean values without four-phonon scattering and with one isotope of each element, but is held at 0.50 W/(m K).", "By the fitted force constants, the lowest optical mode at Γ is 56 cm⁻¹, with 61% of its kinetic energy on Sb (53% on Sb2) and 36% on Nd; and the lowest mode of the waves that double the cell, at N, is 42 cm⁻¹, moving the atoms mostly across the wavevector, with 53% of its kinetic energy on Sb (38% on Sb2 and 15% on Sb1), 35% on Nd and 12% on O. A mode can be low because its atoms are heavy, so these shares needn't show which atom is held most loosely.", "At 300 K its phonons are strongly damped. Heat then also shifts their frequencies, which is left out, and can change the value by a third or more. The 4f levels of Nd, which scatter phonons and hold heat in a real crystal, are left out.", "A separate calculation of its harmonic spectrum, by frozen waves, found no imaginary mode at its own wavevectors."]}, "run_times": {"this_property": ["Drawing of randomly displaced supercells: 3 s on 4 vCPUs (AMD EPYC).", "Our DFT code, r²SCAN single point, 40 runs: from 17 s (120 atoms, 2 k-points) to 85 s (200 atoms, 4 k-points) on 16 vCPUs, summing to 27 min.", "Our DFT code, r²SCAN DFPT permittivity and Born charges with their ground state (40 atoms, 3×3×3 k-mesh, 4×4×4 k-mesh for the field's response in a reduced basis): 5.9 min on 16 vCPUs (AMD EPYC).", "phono3py and FourPhonon, phonon Boltzmann transport with three-phonon scattering and randomly sampled four-phonon processes, after a fit of force constants to given forces (40 atoms, 125 three-phonon q-points): 2.0 min on 16 vCPUs (AMD EPYC).", "Together these used 9.4 vCPU-hours."]}}